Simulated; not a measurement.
{"material": "amorphous Sb₃₆Te₄₂Se₂₂", "nominal_atomic_percent": {"Sb": 36.0, "Se": 22.0, "Te": 42.0}, "how_its_cells_were_made": "A learned potential (a NEP) cooled 6 melts of about 100 atoms (starting temperature 1200 K) at 0.7 to 6.3 K/ps, under 0.3 GPa, and another, PET-MAD, annealed them. VASP, in r²SCAN+rVV10 without spin, then relaxed each glass's atoms and volume at 0 K. The melts were cooled under a load, which was chosen to bring six trial glasses near their measured densities. So fast a quench leaves more disorder than a real glass has, and the composition may really crystallise or unmix.", "remarks": ["Some of these results are doubtful; see the notes after them."], "cell": "Number 1 of 5. One cell's values scatter about the glass's.", "atoms_in_the_cell": {"Sb": 36, "Se": 22, "Te": 42}, "structure": {"method": "A learned potential's quench, last relaxed in r²SCAN+rVV10 by our DFT code.", "cubic_cell_side_angstrom": 14.999, "positions_angstrom": {"Sb": [[11.26, 10.31, 8.06], [12.63, 6.87, 1.35], [9.14, 13.69, 2.68], [3.93, 12.06, 12.57], [13.76, 3.06, 2.07], [12.4, 14.24, 14.58], [13.53, 2.05, 6.04], [4.1, 6.67, 9.01], [13.25, 11.28, 11.79], [4.27, 13.51, 5.44], [3.92, 1.51, 11.4], [2.22, 8.73, 12.3], [5.13, 3.84, 6.35], [10.23, 3.33, 12.52], [0.28, 12.85, 7.52], [1.79, 0.66, 3.43], [1.63, 6.91, 1.87], [9.38, 2.74, 1.27], [8.54, 9.97, 4.54], [6.03, 14.98, 14.52], [1.9, 2.17, 14.54], [14.95, 8.33, 8.62], [9.58, 9.07, 11.79], [7.33, 8.59, 8.36], [9.99, 2.82, 5.15], [4.46, 9.4, 0.64], [7.38, 13.24, 10.89], [8.77, 6.94, 0.26], [8.37, 5.79, 4.23], [1.2, 5.79, 5.76], [4.78, 7.7, 4.73], [0.45, 14.25, 11.16], [10.22, 10.38, 0.82], [7.64, 13.31, 7.0], [4.03, 10.65, 9.11], [12.82, 1.77, 10.17]], "Se": [[2.57, 10.88, 14.55], [4.99, 9.82, 11.46], [13.17, 13.4, 10.11], [8.0, 11.27, 2.06], [6.28, 6.16, 6.57], [3.22, 4.41, 8.07], [11.56, 2.99, 14.76], [3.12, 14.86, 13.23], [2.59, 11.91, 6.74], [3.2, 0.9, 5.62], [8.91, 14.25, 9.05], [10.2, 5.09, 2.38], [6.1, 12.44, 14.02], [8.4, 10.55, 9.74], [3.04, 9.16, 2.82], [12.32, 4.07, 5.02], [10.69, 1.24, 3.17], [14.36, 12.74, 13.74], [0.56, 3.02, 4.04], [7.06, 7.78, 3.08], [3.64, 3.5, 13.04], [14.63, 1.56, 12.06]], "Te": [[2.23, 8.31, 6.57], [6.47, 14.72, 3.27], [13.56, 9.84, 6.51], [8.26, 6.29, 10.35], [6.8, 3.62, 3.27], [9.21, 3.87, 8.79], [14.43, 0.39, 1.26], [7.27, 0.88, 5.7], [13.72, 5.88, 7.56], [3.67, 7.0, 14.35], [6.18, 10.34, 6.11], [7.51, 9.03, 13.77], [12.21, 4.46, 10.84], [11.17, 8.72, 3.01], [9.75, 8.12, 6.91], [0.82, 11.62, 3.57], [3.67, 1.95, 1.72], [14.45, 13.64, 4.85], [14.86, 3.33, 8.24], [6.74, 2.74, 8.54], [0.27, 4.62, 0.19], [5.58, 5.06, 1.11], [10.93, 1.37, 7.37], [3.44, 5.29, 3.72], [11.15, 7.06, 13.72], [4.92, 13.38, 9.44], [6.77, 1.01, 11.91], [11.95, 12.42, 1.8], [14.45, 8.26, 12.99], [14.54, 8.94, 0.67], [14.57, 7.22, 3.87], [1.79, 6.4, 10.66], [7.57, 4.58, 14.16], [8.9, 14.73, 14.93], [10.59, 0.68, 11.71], [5.72, 5.67, 11.18], [12.26, 8.57, 10.11], [10.57, 11.66, 12.67], [9.94, 12.43, 5.59], [3.2, 12.89, 2.86], [1.4, 10.87, 10.23], [1.31, 0.32, 8.61]]}}, "density": {"method": "The volume that VASP's r²SCAN+rVV10 gave after the learned potential's quench.", "known_error": "It was about 4% under the measured density in 32 chalcogenide glasses and films.", "g_per_cm3": 5.65}, "thermal_conductivity": {"method": "Calculated by the harmonic theory of Allen and Feldman, in r²SCAN+rVV10 without spin, by our plane-wave PAW DFT code. That relaxed the cell's atoms again at its volume, to 0.003 eV/Å, and found its force constants by perturbation theory, at 300 eV and Γ. They were interpolated to 4×4×4 wavevectors, with the long-ranged forces of the Born charges. A mode's diffusivity sums its couplings to the others by the heat flux, and we gave that sum's delta function a Gaussian's standard deviation of 0.29 meV, which is four spacings of the lower half of the modes. The modes have Bose–Einstein statistics, and the structure is frozen at every temperature. Anharmonicity, the long free paths of sound waves, any electrons' heat and a film's interfaces are left out.", "known_error": "It usually reads low, and it failed its check on changes. For about 35 chalcogenide glasses and films at room temperature, it gave a median of about 0.75 of the measured value, and 0.6 to 1.15 for eight in ten. Most bulk selenides read about 0.7, as did Ge₂Sb₂Te₅, the best-measured film, while one laboratory's films and two Te-rich glasses mostly read high. It followed the changes among bulk Ge–Ga–Se glasses, but among like tellurides it did worse than assuming none. Other temperatures are unchecked, and many such glasses soften or crystallise below 600 K.", "cautions": ["Some of these results are doubtful; see the notes after them."], "at_300_k_w_per_m_k": 0.18, "along_x_y_and_z_at_300_k_w_per_m_k": [0.181, 0.166, 0.193], "by_temperature_w_per_m_k": {"100 K": 0.165, "150 K": 0.174, "200 K": 0.177, "250 K": 0.179, "300 K": 0.18, "400 K": 0.181, "500 K": 0.181, "600 K": 0.181}, "notes_on_the_results": {"cautions": ["In this cell, some interpolated modes away from Γ are imaginary, and are left out."]}}, "dielectric_response": {"method": "Perturbation theory in r²SCAN+rVV10 by our DFT code, on one shifted k-point, with the ions' part from the harmonic modes at Γ. One soft mode can dominate that part in a cell.", "known_error": "These weren't checked against measurements, and defect levels in a quenched cell's gap can inflate them. In 99 chalcogenide cells the electronic constant was a median 6% above that of a method in VASP, and the static one 9%. In this cell, the program warned that the k-points may be too few for this response.", "electronic_dielectric_constant": 17.1, "static_dielectric_constant": 49.4, "mean_born_charges_e": {"Sb": 3.87, "Se": -2.71, "Te": -1.89}}, "notes_on_the_results": {"remarks": ["1 of the 6 melts showed Bragg peaks at first, and ended amorphous only when cooled again, faster.", "1 of the 6 melts ended with crystallites or stacked layers, and is left out."]}, "run_times": ["r²SCAN+rVV10 relaxation, perturbation theory with a field and Allen–Feldman sums in our DFT code (100 atoms): 3,002 s on 16 vCPUs (AMD EPYC)."]}